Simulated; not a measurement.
{"formula": "CoTa4S8", "space_group": "P6_3/mmc", "property": "relaxed structure and formation energy", "method": {"name": "r²SCAN", "program": "dft", "known_error": "On magnetic metals in our tests, it missed measured formation enthalpies by 0.08 eV per atom and volumes by 2% on average. Its competing phases and elements may have used any of our builds. Put on one zero, their energies agreed within 0.13 meV per atom in nine of ten, but about one magnetic run in fifty ended in another state."}, "notes": ["A learned potential took the relaxation's first steps, and DFT finished it. No distortion of lower symmetry was looked for, except any that an order of spins or orbitals brings, so the crystal may be unstable against one.", "The values with spin–orbit coupling rest on a further run, with no atom moved and the spins started along c. All the others leave it out.", "The hull is built from a list of measured and predicted phases of these elements, in the same method. Most of those were relaxed by a learned potential and then loosely by DFT, which in a few left the potential's cell as it was.", "In our tests the cohesive energies of 22 transition metals missed by 0.4 eV per atom on average, and a compound carries its elements' errors in proportion.", "The states at the Fermi level are averaged over about 0.1 eV.", "A label such as Ta1 counts that element's sites, in the structure's order.", "Our list of phases has no other structure of this formula, so none was compared.", "Without a U, r²SCAN can turn an insulating sulfide or selenide with moments into a metal, as r²SCAN did GaV₄S₈ in our tests, though most such metals had no gap in HSE06 either.", "r²SCAN can give a metal moments that are too large, or that the real one lacks, and can choose the wrong order."], "values": {"formation_energy_eV_per_atom": -1.178, "energy_above_hull_meV_per_atom": 0, "cohesive_energy_eV_per_atom": 5.81, "band_gap_eV": 0.0, "states_at_fermi_level_per_eV_per_atom": 0.3, "unenhanced_sommerfeld_coefficient_mJ_per_K2_per_mol_of_atoms": 0.7, "density_g_per_cm3": 7.47, "volume_Å3_per_atom": 17.76, "magnetic_order": "antiferromagnetic", "kind_of_order_is_decided_in_this_method": true, "net_moment_μB_per_formula_unit": 0.0, "formation_energy_with_spin_orbit_eV_per_atom": -1.172, "band_gap_with_spin_orbit_eV": 0.0, "states_at_fermi_level_with_spin_orbit_per_eV_per_atom": 0.3, "dimensions_of_bonding": 3, "is_polar": false, "nearest_neighbours_Å": {"Co–S": 2.42, "Ta–S": 2.44}, "neighbours": {"Co": "6 S at 2.42 Å and 2 Ta at 3.01 Å [CoS₆ octahedron]", "Ta1": "6 S at 2.47 Å, 2 Co at 3.01 Å and 6 Ta at 3.33 Å [TaS₆ trigonal prism]", "Ta2": "6 S (2 at 2.44 and 4 at 2.50 Å) and 6 Ta (2 at 3.19, 2 at 3.33 and 2 at 3.47 Å) [TaS₆ trigonal prism]", "S1": "3 Ta at 2.44 Å", "S2": "1 Co at 2.42 Å and 3 Ta (1 at 2.47 and 2 at 2.50 Å)"}, "lowest_mixture_of_other_formulas": [{"formula": "CoTa3S6", "space_group": "P6_322", "share_of_atoms": 0.769, "formation_energy_eV_per_atom": -1.163, "structure_is_from": "the Materials Project"}, {"formula": "TaS2", "space_group": "P6_3/mmc", "share_of_atoms": 0.231, "formation_energy_eV_per_atom": -1.2, "structure_is_from": "the Materials Project"}], "energy_above_that_mixture_meV_per_atom": -6}, "structure": {"cell": {"a": 6.661, "c": 12.021}, "sites": [["Co", "2a", 0, 0, 0], ["Ta", "2b", 0, 0, 0.25], ["Ta", "6h", 0.4929, 0.9858, 0.25], ["S", "4f", "1/3", "2/3", 0.1168], ["S", "12k", 0.1673, 0.3346, 0.6218]], "relaxed_in": "r²SCAN", "before_relaxation": {"source": "a guess, made by putting other elements into another crystal's structure, and relaxing or resizing it with learned potentials", "space_group": "P6_3/mmc", "cell": {"a": 6.675, "c": 11.961}, "sites": [["Co", "2a", 0, 0, 0], ["Ta", "2b", 0, 0, 0.25], ["Ta", "6h", 0.4925, 0.985, 0.25], ["S", "4f", "1/3", "2/3", 0.1165], ["S", "12k", 0.1677, 0.3354, 0.6213]]}}, "notes_on_the_results": {"notes": ["Through its 6 S, Co shares faces with 2 Ta, and corners with 12 Ta. Through its 6 S, Ta1 shares faces with 2 Co, and edges with 6 Ta. Through its 6 S, Ta2 shares edges with 6 Ta, and corners with 4 Co.", "The formation energy is relative to ferromagnetic fcc Co (lower in r²SCAN than its usual form), bcc Ta and orthorhombic S₈.", "The relaxed crystal is itself among the listed phases, one built by analogy with a form of FeTa₄S₈."]}, "run_times": {"relaxation_and_ground_state": ["The learned potential PET-OMat, first guess at the structure, which DFT may not use (26 atoms): 8 s on 4 vCPUs (AMD EPYC).", "r²SCAN single point, 2 runs (26 atoms): 20 s (144 k-points, light settings) and 23 s (32 k-points, spin-polarised) on 4 vCPUs (AMD EPYC).", "r²SCAN single point, 14 runs (spin-polarised): from 8 s (26 atoms, 75 k-points, light settings) to 87 s (52 atoms, 72 k-points, light settings) on 16 vCPUs (AMD EPYC), summing to 6.7 min.", "r²SCAN relaxation, 6 runs (26 atoms, spin-polarised): from 28 s (108 k-points, 6 steps) to 66 s (108 k-points, 7 steps) on 16 vCPUs (AMD EPYC), summing to 4.9 min.", "r²SCAN single point with band energies (26 atoms, 256 k-points, bands at 82 k-points, spin-polarised): 65 s on 16 vCPUs (AMD EPYC).", "r²SCAN single point with density of states (26 atoms, 75 k-points, 600-point k-mesh for the density of states, spin-polarised): 28 s on 16 vCPUs (AMD EPYC).", "r²SCAN+SOC single point with density of states (26 atoms, 75 k-points, 600-point k-mesh for the density of states): 76 s on 16 vCPUs (AMD EPYC).", "Together these used 3.9 vCPU-hours."]}}